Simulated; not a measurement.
{"material": "amorphous La₀.₉Si₀.₁O₁.₅₅ on GaAs", "family": "amorphous insulators on silicon, germanium and other cubic channels", "design": {"channel": "GaAs", "host": "La", "guest": "Si", "share": 0.1, "nitrogen": 0}, "what": "one periodic stack of amorphous La₀.₉Si₀.₁O₁.₅₅ and GaAs(001), with two interfaces", "formula": "Ga48La42As40O85Si5", "method": "A stack is periodic, with two abrupt interfaces on GaAs(001), and has no native oxide, interlayer, hydrogen or fixed charge. Both of the channel's faces end in Ga. The insulator has just enough extra anions to take the electrons of the faces' cut bonds. The insulator was melted and quenched between the faces by the learned potential PET-MAD, with every mass set to 25 u, under restraints that keep the channel whole, its back bonds free of anions, the anions apart and the film unpolarised. Then r²SCAN relaxed it for up to about eight steps at one k-point, with the channel's inner planes held, and lined up the two sides by the potentials at their atoms. The insulator's edges are medians over 6 cells of the glass alone, which PET-MAD quenched and r²SCAN relaxed. They are from PBE0 with 1/ε∞ of exact exchange, in one snapshot of PET-MAD's zero-point and 300 K vibrations. The channel's edges are HSE06's at r²SCAN's lattice, with the valence edge raised as spin–orbit coupling raises r²SCAN's. The code is our DFT code, but for the channel's lattice and spin–orbit shift and the glass's ε∞, which are VASP's.", "check_against_measurements": {"summary": "This method failed its check, against internal photoemission from one group on 12 channels and photoemission from seven groups on silicon. Between channels, a change in the insulator's conduction edge over the channel's valence edge was 0.68 eV off (root mean square), where 0.5 was allowed and predicting no change gives 0.70. A change of insulator was 0.69 eV off for electrons, against 0.64, and 0.87 for holes, against 0.92. Without silica, both were about twice as far off as predicting no change. Against internal photoemission, the conduction edges of insulators other than silica lay 0.5 eV too low on silicon, on average, and 0.5 eV too high on germanium. Barriers for holes were 0.7 eV too high on average, and Al₂O₃'s and HfO₂'s on silicon 0.9 to 2.3 eV too high. Nine of the alloy channels weren't compared, SiGe among them. The channel's gap, which the barrier for electrons subtracts, is unchecked, as are the density, the permittivity and the bonds.", "properties": {}}, "caveats": ["The potential feels no long-range field, and it sets where the ions near the interface end up, and so the interface's dipole. Melting eight pairs again in r²SCAN moved their mean barriers by up to 0.7 eV, and the standard errors leave that out.", "A stack has a gap if r²SCAN gives it over 0.3 eV at its one k-point. The others are averaged in, and the mean is unsound if they are the majority.", "By our own rule, a cell is partly crystallised if its cations' strongest Bragg peak is over half a perfect crystal's. Glassy ones have 0.15 to 0.4 of it, and some lie between.", "The hybrid's gaps of these glasses can miss those of real films by about 2 eV either way. Silica's is 9.9 eV against a measured 8.9 (Afanas'ev and Stesmans, 2000)."], "against_photoemission": "This very pair wasn't compared. In the check's AlLaO₃ on GaAs, the insulator's conduction edge over the channel's valence edge is 0.48 eV above one group's measured value, and the barrier for holes is 0.13 eV below what follows from that group's gap of the insulator. This design may miss by another amount.", "this_stack": {"electron_barrier_ev": 1.949, "hole_barrier_ev": 2.261, "r2scan_gap_at_one_k_point_ev": 1.751}, "mean_of_all_stacks": {"electron_barrier_ev": 2.08, "hole_barrier_ev": 2.129, "percent_with_a_gap": 100.0}, "partly_crystallised": false, "strongest_bragg_peak_of_the_cations": 0.29, "mean_atom_of_the_channel_faces": {"bonds_to_insulator_anions": 1.938, "bonds_to_insulator_cations": 0.0, "bonds_along_the_face": 0.0, "share_with_under_four_bonds": 0.062}, "largest_force_left_ev_angstrom": 0.091, "quench_ps": 13.8, "structure_from_learned_potential": {"lattice_angstrom": [[11.336, 0.0, 0.0], [0.0, 11.336, 0.0], [0.0, 0.0, 34.027]], "sites_fractional": [["Ga", 0.0361, 0.0256, 0.4182], ["Ga", 0.2496, 0.2414, 0.4113], ["Ga", 0.0332, 0.5223, 0.4183], ["Ga", 0.2521, 0.7423, 0.4189], ["Ga", 0.5169, 0.0425, 0.4201], ["Ga", 0.7392, 0.2461, 0.4179], ["Ga", 0.5438, 0.5207, 0.4275], ["Ga", 0.7241, 0.7278, 0.4034], ["As", 0.127, 0.3792, 0.3746], ["As", 0.3836, 0.1278, 0.3719], ["As", 0.1373, 0.8806, 0.3756], ["As", 0.3894, 0.6196, 0.3819], ["As", 0.6317, 0.3852, 0.3768], ["As", 0.881, 0.1276, 0.3785], ["As", 0.6205, 0.891, 0.3771], ["As", 0.8845, 0.6244, 0.3748], ["Ga", 0.999, 0.2522, 0.3339], ["Ga", 0.2532, 0.0014, 0.3321], ["Ga", 0.007, 0.7588, 0.3337], ["Ga", 0.2578, 0.5041, 0.3349], ["Ga", 0.5066, 0.2592, 0.333], ["Ga", 0.757, 0.0055, 0.334], ["Ga", 0.4977, 0.7503, 0.3351], ["Ga", 0.7538, 0.5018, 0.3325], ["As", 0.125, 0.125, 0.2915], ["As", 0.375, 0.375, 0.2915], ["As", 0.125, 0.625, 0.2915], ["As", 0.375, 0.875, 0.2915], ["As", 0.625, 0.125, 0.2915], ["As", 0.875, 0.375, 0.2915], ["As", 0.625, 0.625, 0.2915], ["As", 0.875, 0.875, 0.2915], ["Ga", 0.0, 0.0, 0.2499], ["Ga", 0.25, 0.25, 0.2499], ["Ga", 0.0, 0.5, 0.2499], ["Ga", 0.25, 0.75, 0.2499], ["Ga", 0.5, 0.0, 0.2499], ["Ga", 0.75, 0.25, 0.2499], ["Ga", 0.5, 0.5, 0.2499], ["Ga", 0.75, 0.75, 0.2499], ["As", 0.125, 0.375, 0.2082], ["As", 0.375, 0.125, 0.2082], ["As", 0.125, 0.875, 0.2082], ["As", 0.375, 0.625, 0.2082], ["As", 0.625, 0.375, 0.2082], ["As", 0.875, 0.125, 0.2082], ["As", 0.625, 0.875, 0.2082], ["As", 0.875, 0.625, 0.2082], ["Ga", 0.0, 0.25, 0.1666], ["Ga", 0.25, 0.0, 0.1666], ["Ga", 0.0, 0.75, 0.1666], ["Ga", 0.25, 0.5, 0.1666], ["Ga", 0.5, 0.25, 0.1666], ["Ga", 0.75, 0.0, 0.1666], ["Ga", 0.5, 0.75, 0.1666], ["Ga", 0.75, 0.5, 0.1666], ["As", 0.125, 0.125, 0.1249], ["As", 0.375, 0.375, 0.1249], ["As", 0.125, 0.625, 0.1249], ["As", 0.375, 0.875, 0.1249], ["As", 0.625, 0.125, 0.1249], ["As", 0.875, 0.375, 0.1249], ["As", 0.625, 0.625, 0.1249], ["As", 0.875, 0.875, 0.1249], ["Ga", 0.9999, 0.0, 0.0841], ["Ga", 0.2498, 0.2517, 0.0817], ["Ga", 0.0001, 0.5002, 0.0823], ["Ga", 0.249, 0.75, 0.0829], ["Ga", 0.4986, 0.0011, 0.0822], ["Ga", 0.7492, 0.2505, 0.083], ["Ga", 0.4996, 0.4998, 0.082], ["Ga", 0.7467, 0.7514, 0.0824], ["As", 0.1245, 0.379, 0.0382], ["As", 0.3768, 0.126, 0.0384], ["As", 0.122, 0.8748, 0.0418], ["As", 0.3696, 0.6243, 0.0393], ["As", 0.627, 0.3739, 0.0392], ["As", 0.8753, 0.1245, 0.0425], ["As", 0.619, 0.8752, 0.0387], ["As", 0.873, 0.6253, 0.0407], ["Ga", 0.0111, 0.2327, 0.0004], ["Ga", 0.2253, 0.0172, 0.0012], ["Ga", 0.982, 0.7658, 0.0003], ["Ga", 0.2693, 0.4842, 0.995], ["Ga", 0.4879, 0.2692, 0.9966], ["Ga", 0.7679, 0.9849, 0.0016], ["Ga", 0.5053, 0.7336, 0.9974], ["Ga", 0.7338, 0.5186, 0.9988], ["O", 0.6178, 0.6238, 0.9828], ["O", 0.8608, 0.6526, 0.615], ["O", 0.6702, 0.8554, 0.7075], ["O", 0.295, 0.1899, 0.5206], ["La", 0.7759, 0.797, 0.5686], ["O", 0.1048, 0.2068, 0.7153], ["La", 0.0145, 0.5536, 0.5711], ["O", 0.6411, 0.2677, 0.8537], ["O", 0.7109, 0.4066, 0.7172], ["O", 0.3396, 0.1286, 0.8951], ["La", 0.4268, 0.0871, 0.8303], ["O", 0.126, 0.1944, 0.6234], ["Si", 0.4733, 0.9458, 0.5898], ["O", 0.1205, 0.6519, 0.4314], ["Si", 0.2203, 0.213, 0.746], ["O", 0.2253, 0.5246, 0.9434], ["O", 0.4354, 0.9043, 0.5453], ["O", 0.4461, 0.7711, 0.9481], ["La", 0.7525, 0.2535, 0.9268], ["La", 0.946, 0.2586, 0.5839], ["O", 0.1323, 0.3713, 0.5581], ["O", 0.377, 0.863, 0.708], ["O", 0.6517, 0.4074, 0.6293], ["O", 0.1519, 0.634, 0.5286], ["O", 0.4117, 0.3056, 0.8373], ["O", 0.1813, 0.5853, 0.6957], ["O", 0.9238, 0.5493, 0.8079], ["O", 0.1807, 0.1991, 0.7913], ["La", 0.4737, 0.26, 0.4897], ["O", 0.6101, 0.006, 0.7987], ["La", 0.729, 0.9922, 0.6635], ["O", 0.121, 0.1278, 0.9791], ["La", 0.8306, 0.5025, 0.6648], ["O", 0.1464, 0.3088, 0.8891], ["O", 0.3023, 0.9157, 0.813], ["La", 0.009, 0.4859, 0.9344], ["O", 0.9857, 0.4736, 0.467], ["O", 0.6234, 0.1501, 0.4401], ["O", 0.2709, 0.9572, 0.9522], ["O", 0.5376, 0.2191, 0.9475], ["O", 0.1672, 0.6882, 0.6148], ["La", 0.7691, 0.1189, 0.8243], ["O", 0.88, 0.8794, 0.9805], ["O", 0.437, 0.5493, 0.63], ["O", 0.8021, 0.2877, 0.4655], ["O", 0.2505, 0.7374, 0.8603], ["O", 0.6418, 0.6542, 0.4424], ["La", 0.7946, 0.4792, 0.4921], ["O", 0.576, 0.1384, 0.6677], ["La", 0.146, 0.3813, 0.6735], ["La", 0.8358, 0.0937, 0.4969], ["La", 0.8665, 0.2497, 0.7238], ["O", 0.4528, 0.0121, 0.4683], ["O", 0.0651, 0.9174, 0.8946], ["La", 0.272, 0.7564, 0.5606], ["O", 0.8528, 0.424, 0.5505], ["O", 0.1482, 0.1356, 0.4384], ["La", 0.2356, 0.7538, 0.9319], ["O", 0.1319, 0.8966, 0.6827], ["La", 0.3429, 0.3428, 0.9086], ["O", 0.4332, 0.0847, 0.5975], ["La", 0.3269, 0.6958, 0.6637], ["La", 0.523, 0.7709, 0.7442], ["La", 0.3552, 0.4897, 0.7791], ["La", 0.2918, 0.2559, 0.585], ["La", 0.6293, 0.6118, 0.9148], ["O", 0.2754, 0.7088, 0.7805], ["O", 0.1656, 0.4744, 0.7965], ["La", 0.7303, 0.5137, 0.7778], ["O", 0.8519, 0.1834, 0.6486], ["La", 0.0084, 0.7521, 0.654], ["O", 0.5583, 0.4456, 0.8052], ["La", 0.0552, 0.3357, 0.8264], ["La", 0.0444, 0.7569, 0.4885], ["La", 0.2477, 0.0057, 0.4914], ["La", 0.5546, 0.8284, 0.4936], ["La", 0.5077, 0.4038, 0.6804], ["O", 0.7202, 0.0469, 0.9535], ["O", 0.3162, 0.3196, 0.4527], ["O", 0.3717, 0.3685, 0.9778], ["O", 0.537, 0.9856, 0.8748], ["La", 0.0253, 0.0635, 0.6628], ["O", 0.7027, 0.7959, 0.9023], ["O", 0.8923, 0.6779, 0.5266], ["O", 0.9903, 0.9587, 0.4645], ["O", 0.1506, 0.884, 0.5339], ["Si", 0.3253, 0.7733, 0.821], ["O", 0.4615, 0.5789, 0.7217], ["La", 0.059, 0.5939, 0.7508], ["O", 0.8726, 0.0318, 0.7178], ["O", 0.6981, 0.7134, 0.777], ["Si", 0.5406, 0.368, 0.8454], ["O", 0.9429, 0.2946, 0.956], ["O", 0.9579, 0.6513, 0.8788], ["O", 0.3937, 0.8664, 0.6201], ["O", 0.6148, 0.9429, 0.5999], ["O", 0.7755, 0.4813, 0.947], ["O", 0.901, 0.6737, 0.7089], ["O", 0.8521, 0.124, 0.8861], ["O", 0.5003, 0.3255, 0.5591], ["La", 0.2107, 0.906, 0.7461], ["Si", 0.8803, 0.5553, 0.8543], ["La", 0.8518, 0.926, 0.9137], ["O", 0.7403, 0.5816, 0.8527], ["La", 0.6474, 0.8313, 0.8385], ["O", 0.8731, 0.2631, 0.7904], ["O", 0.3045, 0.1001, 0.7341], ["O", 0.56, 0.4447, 0.4746], ["O", 0.6084, 0.6921, 0.5467], ["O", 0.7701, 0.1575, 0.5579], ["La", 0.5635, 0.5154, 0.5797], ["La", 0.4849, 0.0111, 0.9358], ["La", 0.6267, 0.2037, 0.6002], ["O", 0.0383, 0.8047, 0.7706], ["O", 0.7239, 0.9063, 0.5095], ["O", 0.0026, 0.1819, 0.521], ["O", 0.992, 0.4318, 0.6307], ["O", 0.914, 0.4284, 0.8743], ["O", 0.287, 0.8111, 0.4659], ["O", 0.9005, 0.9134, 0.6309], ["La", 0.1237, 0.3178, 0.4934], ["O", 0.2914, 0.3368, 0.7354], ["O", 0.8505, 0.9047, 0.8289], ["La", 0.0394, 0.8038, 0.8403], ["O", 0.0547, 0.693, 0.959], ["La", 0.84, 0.847, 0.7502], ["O", 0.3598, 0.2835, 0.6528], ["La", 0.394, 0.0682, 0.6707], ["La", 0.1426, 0.1005, 0.9115], ["O", 0.5192, 0.45, 0.8844], ["O", 0.975, 0.4244, 0.7139], ["O", 0.4647, 0.7404, 0.8207]]}, "structure_after_r2scan": {"lattice_angstrom": [[11.336, 0.0, 0.0], [0.0, 11.336, 0.0], [0.0, 0.0, 34.027]], "sites_fractional": [["Ga", 0.0225, 0.0203, 0.4168], ["Ga", 0.2394, 0.2377, 0.4114], ["Ga", 0.0303, 0.5234, 0.4182], ["Ga", 0.2541, 0.7354, 0.4213], ["Ga", 0.5171, 0.0416, 0.4198], ["Ga", 0.7394, 0.2431, 0.4173], ["Ga", 0.5388, 0.5151, 0.4255], ["Ga", 0.7224, 0.7268, 0.4048], ["As", 0.1228, 0.3788, 0.3743], ["As", 0.3812, 0.1295, 0.3726], ["As", 0.1394, 0.8788, 0.3773], ["As", 0.386, 0.6161, 0.3811], ["As", 0.632, 0.3826, 0.3761], ["As", 0.8774, 0.1271, 0.3763], ["As", 0.6187, 0.8886, 0.3769], ["As", 0.8831, 0.6258, 0.3746], ["Ga", 0.9978, 0.2516, 0.3333], ["Ga", 0.2529, 0.0008, 0.3329], ["Ga", 0.0082, 0.7595, 0.3343], ["Ga", 0.2555, 0.5019, 0.3347], ["Ga", 0.5055, 0.2582, 0.3331], ["Ga", 0.7548, 0.0033, 0.3336], ["Ga", 0.4963, 0.7483, 0.3353], ["Ga", 0.7534, 0.5012, 0.3326], ["As", 0.125, 0.125, 0.2915], ["As", 0.375, 0.375, 0.2915], ["As", 0.125, 0.625, 0.2915], ["As", 0.375, 0.875, 0.2915], ["As", 0.625, 0.125, 0.2915], ["As", 0.875, 0.375, 0.2915], ["As", 0.625, 0.625, 0.2915], ["As", 0.875, 0.875, 0.2915], ["Ga", 0.0, 0.0, 0.2499], ["Ga", 0.25, 0.25, 0.2499], ["Ga", 0.0, 0.5, 0.2499], ["Ga", 0.25, 0.75, 0.2499], ["Ga", 0.5, 0.0, 0.2499], ["Ga", 0.75, 0.25, 0.2499], ["Ga", 0.5, 0.5, 0.2499], ["Ga", 0.75, 0.75, 0.2499], ["As", 0.125, 0.375, 0.2082], ["As", 0.375, 0.125, 0.2082], ["As", 0.125, 0.875, 0.2082], ["As", 0.375, 0.625, 0.2082], ["As", 0.625, 0.375, 0.2082], ["As", 0.875, 0.125, 0.2082], ["As", 0.625, 0.875, 0.2082], ["As", 0.875, 0.625, 0.2082], ["Ga", 0.0, 0.25, 0.1666], ["Ga", 0.25, 0.0, 0.1666], ["Ga", 0.0, 0.75, 0.1666], ["Ga", 0.25, 0.5, 0.1666], ["Ga", 0.5, 0.25, 0.1666], ["Ga", 0.75, 0.0, 0.1666], ["Ga", 0.5, 0.75, 0.1666], ["Ga", 0.75, 0.5, 0.1666], ["As", 0.125, 0.125, 0.1249], ["As", 0.375, 0.375, 0.1249], ["As", 0.125, 0.625, 0.1249], ["As", 0.375, 0.875, 0.1249], ["As", 0.625, 0.125, 0.1249], ["As", 0.875, 0.375, 0.1249], ["As", 0.625, 0.625, 0.1249], ["As", 0.875, 0.875, 0.1249], ["Ga", 0.9995, 0.999, 0.0842], ["Ga", 0.2493, 0.2507, 0.0815], ["Ga", 0.9999, 0.4997, 0.0822], ["Ga", 0.249, 0.749, 0.0829], ["Ga", 0.4988, 0.9997, 0.0823], ["Ga", 0.7488, 0.2499, 0.0832], ["Ga", 0.499, 0.4987, 0.0818], ["Ga", 0.747, 0.7495, 0.0823], ["As", 0.1206, 0.3747, 0.0387], ["As", 0.3726, 0.1204, 0.0392], ["As", 0.1171, 0.869, 0.0426], ["As", 0.3654, 0.6192, 0.0399], ["As", 0.6236, 0.3691, 0.0398], ["As", 0.8712, 0.1201, 0.0432], ["As", 0.6161, 0.8701, 0.0395], ["As", 0.8709, 0.6215, 0.0409], ["Ga", 0.0058, 0.2275, 0.001], ["Ga", 0.2192, 0.0105, 0.002], ["Ga", 0.9786, 0.7598, 0.9993], ["Ga", 0.264, 0.4779, 0.9951], ["Ga", 0.4829, 0.2624, 0.9975], ["Ga", 0.764, 0.9794, 0.0021], ["Ga", 0.5025, 0.7262, 0.998], ["Ga", 0.7313, 0.5123, 0.9994], ["O", 0.6163, 0.6186, 0.9842], ["O", 0.8327, 0.6371, 0.6136], ["O", 0.6498, 0.8429, 0.7071], ["O", 0.2777, 0.1744, 0.5187], ["La", 0.7497, 0.7853, 0.5679], ["O", 0.0932, 0.1873, 0.7139], ["La", 0.9947, 0.5411, 0.5688], ["O", 0.6183, 0.2368, 0.8537], ["O", 0.6949, 0.3876, 0.7159], ["O", 0.3253, 0.1181, 0.8971], ["La", 0.4172, 0.072, 0.8307], ["O", 0.1075, 0.1785, 0.6217], ["Si", 0.4504, 0.936, 0.588], ["O", 0.1173, 0.6532, 0.4324], ["Si", 0.2072, 0.1958, 0.7452], ["O", 0.2208, 0.5145, 0.9434], ["O", 0.4145, 0.8983, 0.5431], ["O", 0.437, 0.7619, 0.9499], ["La", 0.7409, 0.2441, 0.9252], ["La", 0.9276, 0.2432, 0.5827], ["O", 0.1121, 0.3589, 0.5552], ["O", 0.3543, 0.8442, 0.7062], ["O", 0.6315, 0.3932, 0.6287], ["O", 0.128, 0.6284, 0.5258], ["O", 0.3937, 0.2949, 0.8386], ["O", 0.1606, 0.57, 0.6933], ["O", 0.8998, 0.518, 0.8055], ["O", 0.166, 0.1794, 0.7904], ["La", 0.4565, 0.2549, 0.4886], ["O", 0.592, 0.9898, 0.8002], ["La", 0.7083, 0.9798, 0.6631], ["O", 0.1184, 0.1244, 0.9808], ["La", 0.8121, 0.4806, 0.6628], ["O", 0.1297, 0.303, 0.8916], ["O", 0.3015, 0.8978, 0.8106], ["La", 0.0056, 0.4638, 0.9298], ["O", 0.9743, 0.4773, 0.4657], ["O", 0.6264, 0.1449, 0.4404], ["O", 0.2598, 0.9451, 0.9538], ["O", 0.5283, 0.2091, 0.9487], ["O", 0.1421, 0.682, 0.6112], ["La", 0.7572, 0.0981, 0.8242], ["O", 0.8777, 0.8764, 0.9813], ["O", 0.4205, 0.5422, 0.6333], ["O", 0.8085, 0.2818, 0.4638], ["O", 0.2329, 0.7265, 0.8592], ["O", 0.6377, 0.6466, 0.4412], ["La", 0.7788, 0.4744, 0.4905], ["O", 0.556, 0.1265, 0.6674], ["La", 0.1292, 0.3641, 0.6722], ["La", 0.8123, 0.0804, 0.4958], ["La", 0.8514, 0.2326, 0.7232], ["O", 0.4462, 0.0161, 0.4671], ["O", 0.0479, 0.9095, 0.8936], ["La", 0.2503, 0.7484, 0.5561], ["O", 0.8385, 0.4108, 0.5482], ["O", 0.1364, 0.1287, 0.4373], ["La", 0.2294, 0.7419, 0.9313], ["O", 0.1061, 0.8737, 0.6838], ["La", 0.3335, 0.3276, 0.9099], ["O", 0.4135, 0.0755, 0.5961], ["La", 0.2965, 0.6914, 0.6601], ["La", 0.5021, 0.7569, 0.7436], ["La", 0.3428, 0.4717, 0.7816], ["La", 0.2701, 0.2431, 0.5827], ["La", 0.6218, 0.5936, 0.9154], ["O", 0.2605, 0.6921, 0.7793], ["O", 0.1476, 0.4572, 0.7962], ["La", 0.7038, 0.5059, 0.7738], ["O", 0.8381, 0.17, 0.6484], ["La", 0.9813, 0.7329, 0.6529], ["O", 0.5493, 0.4211, 0.8059], ["La", 0.0402, 0.3151, 0.825], ["La", 0.0141, 0.7493, 0.4867], ["La", 0.242, 0.9971, 0.4877], ["La", 0.533, 0.8153, 0.4912], ["La", 0.4882, 0.3899, 0.6816], ["O", 0.7097, 0.039, 0.9548], ["O", 0.2971, 0.3174, 0.4536], ["O", 0.3688, 0.3638, 0.9794], ["O", 0.5163, 0.9623, 0.8763], ["La", 0.0081, 0.0448, 0.6613], ["O", 0.6934, 0.7768, 0.9028], ["O", 0.8685, 0.6662, 0.5246], ["O", 0.9607, 0.9483, 0.4598], ["O", 0.1327, 0.876, 0.5273], ["Si", 0.3118, 0.7549, 0.82], ["O", 0.4671, 0.5523, 0.7298], ["La", 0.0418, 0.5748, 0.7499], ["O", 0.8535, 0.0145, 0.7161], ["O", 0.6791, 0.7063, 0.7773], ["Si", 0.5279, 0.3466, 0.8461], ["O", 0.9344, 0.2828, 0.9565], ["O", 0.9478, 0.6177, 0.8759], ["O", 0.366, 0.858, 0.6173], ["O", 0.5906, 0.9283, 0.5996], ["O", 0.7686, 0.4693, 0.948], ["O", 0.8776, 0.6542, 0.7094], ["O", 0.8395, 0.1113, 0.8864], ["O", 0.4778, 0.3192, 0.5574], ["La", 0.1927, 0.8901, 0.7463], ["Si", 0.8606, 0.5266, 0.8522], ["La", 0.8358, 0.9152, 0.9135], ["O", 0.7231, 0.5635, 0.8524], ["La", 0.6284, 0.8119, 0.8391], ["O", 0.8693, 0.2314, 0.7896], ["O", 0.2914, 0.0827, 0.7335], ["O", 0.5527, 0.435, 0.4717], ["O", 0.5829, 0.6813, 0.5458], ["O", 0.7474, 0.1467, 0.5574], ["La", 0.5404, 0.5068, 0.5811], ["La", 0.4717, 0.0, 0.9368], ["La", 0.6038, 0.1935, 0.5994], ["O", 0.02, 0.7873, 0.7726], ["O", 0.7066, 0.8939, 0.5093], ["O", 0.9825, 0.1623, 0.5208], ["O", 0.9761, 0.4191, 0.6286], ["O", 0.8884, 0.3995, 0.8733], ["O", 0.3153, 0.794, 0.467], ["O", 0.879, 0.8984, 0.6307], ["La", 0.0933, 0.3023, 0.4912], ["O", 0.2788, 0.3202, 0.7356], ["O", 0.8305, 0.8892, 0.8319], ["La", 0.0196, 0.7834, 0.8415], ["O", 0.0505, 0.6855, 0.9585], ["La", 0.8229, 0.8303, 0.7487], ["O", 0.3398, 0.2714, 0.6513], ["La", 0.3735, 0.0581, 0.6693], ["La", 0.1274, 0.0893, 0.9127], ["O", 0.5153, 0.4267, 0.8861], ["O", 0.9601, 0.4058, 0.7125], ["O", 0.4478, 0.71, 0.8216]]}, "definitions": "The barrier for holes is the channel's valence edge less the insulator's, and that for electrons is the insulator's conduction edge less the channel's. By our own rule, the glass's valence edge passes over one filled level for every 20 anions, which in oxides usually puts it 0.2 to 0.7 eV under the highest, and with nitrogen can put it further. Its conduction edge passes over up to as many empty levels that are spread over fewer than ten atoms.", "run_times": ["r²SCAN and HSE06 on the channel's crystal in our DFT code (8 atoms): 46 s on 16 vCPUs (Intel Xeon).", "melt, quench and vibrations of the glass with PET-MAD, 6 runs (97 atoms): 786 to 857 s each on 4 vCPUs (Intel Xeon).", "r²SCAN relaxation of the glass in our DFT code, 6 runs (97 atoms): 129 to 767 s each on 16 vCPUs (AMD EPYC, Intel Xeon).", "levels of the glass in our DFT code, once with HSE06 and twice with dielectric-dependent PBE0, 6 runs (97 atoms): 252 to 488 s each on 16 vCPUs (AMD EPYC, Intel Xeon).", "melt and quench of the insulator on the channel with PET-MAD, 10 runs (220 atoms): 1,036 to 1,481 s each on 16 vCPUs (AMD EPYC).", "r²SCAN relaxation of the stack in our DFT code, 10 runs (220 atoms): 282 to 571 s each on 16 vCPUs (AMD EPYC, Intel Xeon)."]}